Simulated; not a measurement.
{"formula": "Mg2Pt3Cu", "space_group": "Cmmm", "property": "optical response and colour of a metal", "method": {"name": "r²SCAN", "program": "dft", "known_error": "In our tests on 21 metals, its reflectance near 633 nm missed the measured one by 4 percentage points in the median, but by 19 to 28 in copper, TiN and AuAl₂, and in an earlier test by 38 in VN."}, "notes": ["The spectrum is that of independent particles, without local fields or spin–orbit coupling. The free electrons' damping isn't calculated, but taken as 0.1 eV. The transitions between bands are smeared by 0.1 eV, and their lifetimes, which would smooth peaks and dips, are left out.", "A reflectance is a flat surface's at normal incidence, and the colour is that of its mirror reflection in daylight. They and ε are means over polarisations. The film is free-standing and has that mean ε, and the sunlight is AM1.5G. The sphere is far smaller than the wavelength, and a value for a range is a mean over photon energy.", "The lowest plasmon is taken as the first energy at which ε₁ rises through zero with an ε₂ under 2, or under 5 if that zero is sharp. The strongest peak of energy loss can lie far higher. Over 8 eV ε₁ often grazes zero, so the plasmon can be many eV wide, and another zero could have counted. Its energy hasn't been tested against measurement."], "structure": {"cell": {"a": 4.012, "b": 12.144, "c": 3.62}, "sites": [["Mg", "4i", 0, 0.3384, 0], ["Pt", "2c", 0.5, 0, 0.5], ["Pt", "4j", 0, 0.1645, 0.5], ["Cu", "2a", 0, 0, 0]], "relaxed_in": "r²SCAN", "starting_structure": "a guess, made by putting other elements into another crystal's structure, and relaxing or resizing it with learned potentials"}, "values": {"unscreened_plasma_energy_of_free_electrons_eV": 6.43, "least_unscreened_plasma_energy_over_polarisations_eV": 6.2, "polarisation_of_plasmon_and_onset": "none, as they are those of the mean ε", "lowest_plasmon_eV": 16.84, "interband_onset_eV": null, "reflectance_percent": {"450 nm": 55, "550 nm": 57, "633 nm": 58, "650 nm": 59}, "permittivity_at_633_nm": {"ε1": -5.3, "ε2": 16}, "interband_ε2": {"0.5 eV": 42, "0.75 eV": 34, "1 eV": 29, "1.25 eV": 21, "1.5 eV": 17, "2 eV": 16, "3 eV": 11, "5 eV": 5.9}, "plasmonic_quality_−ε1/ε2_at_633_nm": 0.32, "colour_CIELAB": {"L*": 80, "a*": 0, "b*": 3, "C*": 3}, "sunlight_absorbed_by_an_opaque_piece_percent": 34, "daylight_through_a_10_nm_film_percent": 27, "width_of_hyperbolic_range_eV": 0.0, "absorption_of_a_small_sphere_in_water_um2_per_um3": {"400 to 700 nm": 19, "700 to 1350 nm": 5.2}, "mean_interband_ε2_from_800_to_2500_nm": 28}, "ground_state": {"method": "r²SCAN", "program": "dft", "energy_above_hull_meV_per_atom": 0, "magnetic_order": "none"}, "notes_on_the_results": {"notes": ["The free electrons' plasma energy is 6.43 eV (6.8 along a, 6.3 along b and 6.2 along c). The mean ε₁ first rises through zero at 8.28 eV, but with an ε₂ of 2.8 that is too damped to count as a plasmon. With such a loss a zero counts only if its width is under a fifth of its energy, and this one's width is more than that energy. The lowest zero that is sharp, or has little loss, is the plasmon at 16.84 eV.", "The mean ε₂ of the transitions between bands is already over 1 at 0.3 eV, the lowest energy that is looked at, so no onset is given. A clear window, in which it stays under 1 just above the plasmon, is looked for only where the plasmon lies under 5 eV.", "At 633 nm, depending on the polarisation, it reflects 57% along a, 58% along b and 60% along c, a contrast of 4 points by the unrounded values.", "The absorption of a small sphere of it in water has no strong, clear peak between 0.5 and 5 eV, but rises to 72 μm² per μm³ by 5 eV. The sphere's plasmon needs ε₁ near −3.5 and a small ε₂."]}, "run_times": {"this_property": ["r²SCAN single point with independent-particle optics (6 atoms, 648 k-points, 91 bands, k·p interpolation between the k-points): 87 s on 4 vCPUs (AMD EPYC)."]}}